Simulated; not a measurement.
{"title": "PF₃ breaking its P–F bond, on bare amorphous InGaZnO₄", "sort": "an etchant's dissociation", "process": "chemical etching, by neutral molecules or atoms in a vacuum, with no ions, light or solvent", "equation": "the surface + PF₃(g) → F (on 1 In and 1 Zn) + PF₂ (on 1 O)", "notation": "A star marks an atom that is bound to the rest of the solid, a dot a dangling bond, and (g) one molecule or atom in the gas.", "surface": "bare amorphous InGaZnO₄.", "molecules": ["PF₃, phosphorus trifluoride"], "series": [{"series": "A molecule breaks one of its bonds on a bare surface (the surface: bare amorphous InGaZnO₄)", "what_changes": "the etchant", "here": "PF₃"}, {"series": "A molecule breaks one of its bonds on a bare surface (the etchant: PF₃)", "what_changes": "the surface and its site", "here": "bare amorphous InGaZnO₄"}], "method": {"slab": "The slab was cut from a glass that the learned potential PET-MAD-S 1.6 quenched from the melt, and that r²SCAN+rVV10 relaxed to zero stress. Its lower part is held, and carries three split water molecules. That potential placed the water, and annealed the slab, and r²SCAN+rVV10 then chose among several forms. For this record DFT relaxed all but the 49 held atoms of the slab's 93 (Ga₁₂In₁₂Zn₁₂H₆O₅₁), in a periodic cell of 10.83 by 10.76 Å at 88° (1.16 nm²) that is 27.5 Å high. The cell's sides and the held atoms' places were set beforehand, with our DFT code, another plane-wave PAW code.", "dft": "Plane-wave PAW DFT in VASP 6.6.1, with a cutoff of 500 eV, the Γ point alone, Gaussian smearing of 0.01 eV and a dipole correction. Each gas is one molecule in a box, at the same cutoff. The PAW datasets are VASP's F_GW_new, Ga_d, H_GW, In_d, O_GW_new, P_h and Zn_GW, whose projectors are applied in real space on slabs. Structures were converged on r²SCAN+rVV10's own forces, to 0.03 eV/Å unless a doubt says otherwise, by our optimiser, in which a learned potential only chooses the next point. Each energy is then a single point from a fresh start, with its total moment held at a whole number. Where a closed shell on a slab had orbitals that polarise easily, or a narrow gap, a start with opposed moments was tried too, and a triplet if that won, if the gap was narrow or, in r²SCAN+rVV10, if one atom had filled and empty levels close together. A molecule with a small gap was tried at other total moments. Other methods began from r²SCAN+rVV10's moments, and on a slab kept an open shell's total. The lowest state is given, and that search can miss a lower one. The values in HSE06-D3(BJ), rev-vdW-DF2 and RPBE are such single points on r²SCAN+rVV10's structures, and not those methods' own minima or saddles. RPBE has no dispersion term, so can put a state that dispersion binds, as it does a large adsorbed molecule, far too high. Short launches in RPBE start each run, seed its spins, and print the charges of r²SCAN+rVV10's orbitals, which they then hold still. Their energies and forces, of which VASP can warn, aren't used. HSE06's exact exchange is on VASP's coarser grid (PRECFOCK = Fast), which by an estimate puts about 1% of such cases off by 0.02 to 0.05 eV, or over 10% of a small value.", "search": "Paths were searched with the potential PET-MAD (PET-MAD-S 1.6, learned from r²SCAN without spin), with D3(BJ) added. From 16 choices of reacting atoms it relaxed 111 poses with the bonds half made, tried to climb from 20 of them to saddles, and drove the bonds from 10 other starts, and found 9 paths, repeats included. The choices were of these sorts: with F drawn to In and P to O; with F drawn to Ga and P to O; with F drawn to Zn and P to O. 5 of the lowest paths were then tried in DFT. The record gives one that runs downhill from the gas if there is one, and otherwise the lowest, preferring those without side reactions. Each saddle has a negative curvature in DFT, and was followed down on both sides. A lower path, or another reaction altogether, may exist. Any barrier between the gas and the path's start wasn't searched for in DFT. Beside those counts, a second search from 40 new starts, with another learned potential, offered DFT no further path. The lowest product was sought from poses of the whole gas, and then by 206 relaxations in another learned potential, with the fragments set down at random sites or as in like cases' products. DFT relaxed 4 of the forms that those searches gave. The times that are listed leave out those searches' runs on the potentials.", "zero_point_terms": "They are harmonic, from the vibrations of 10 atoms at and around the reacting bonds, with all the others held. DFT's are from central differences of 0.03 Å, which soften the turning of an X–H, so that a free H₂'s or HF's reads up to about 200i cm⁻¹. "}, "known_errors": ["This sort of step hasn't been checked against measurements. Where 17 saddles from the same search were set against experiments, mostly for small molecules on silicon and metals, r²SCAN+rVV10's energy from the gas was off by 0.38 eV on average (70% of their mean size), and too low in 16. These checks, and any counts of repeated searches, are from calculations in our DFT code, another code. The quickest 26 of 28 steps that were searched afresh in both codes had the same sort of outcome, though in one a search found only a part of the path. Their r²SCAN+rVV10 barriers and other energies differed by a mean 0.018 eV (under 2%), and by at most 0.05 eV but for two reaction energies (0.13 and 0.28 eV), whose searches probably found different products. The other 2 weren't compared.", "In a random 44 steps with a whole barrier, a harder search from another seed moved that by a mean 0.04 eV (3%), and lowered no highest saddle by over 0.05 eV, but in two it found only a barrier 0.3 or 0.5 eV (5 or 48%) higher. Of eight with a partial or stray path, it lowered one by 1.05 eV (75% of those barriers' mean). Of 11 with no barrier, it gave a saddle in one. ", "Energies are electronic ones, extrapolated to no smearing, with no zero-point, thermal or entropy terms and no spin–orbit coupling. They hold for this slab and coverage, and the slab's size wasn't varied for this case.", "The usual search tries only some starts, at nearby pairs of sites, so for a dissociation it can miss a much easier route, such as an attack from another side or by a farther atom."], "doubts": ["This is one patch of 1.2 nm² of one glass, whose sites differ from each other and from other patches'."], "reacting_bonds": {"mechanism_searched": "One P–F bond parts. The halves were drawn towards open atoms of the surface, but are free to end anywhere, or to part further.", "site_and_mechanism": "with F drawn to In and P to O", "bonds_to_break": ["F95–P94"], "pairs_that_the_search_drew_together": ["In63–F95", "O82–P94"]}, "outcome": "One saddle was found on the path. The lowest product found with no other bond of the gas parted is F (on 1 Ga) + PF₂ (on 1 O and 1 Zn).", "values": [{"quantity": "barrier", "definition": "The energy of the saddle less that of the adsorbed complex. The path itself starts 0.18 eV above the latter, and no barrier between those two was calculated.", "eV": {"r²SCAN+rVV10": 0.4, "HSE06-D3(BJ)": 0.46, "rev-vdW-DF2": 0.4, "RPBE": 0.5}, "agreement": "The slab's 3 methods with dispersion span 0.06 eV, or 15% of r²SCAN+rVV10's value.", "zero_point_term_to_add_eV": {"r²SCAN+rVV10": 0.0}}, {"quantity": "saddle's energy from the gas", "definition": "The energy of the saddle less that of the reactants apart. It's negative where the saddle lies below the gas's level.", "eV": {"r²SCAN+rVV10": -0.35, "HSE06-D3(BJ)": -0.17, "rev-vdW-DF2": -0.16, "RPBE": 0.7}, "agreement": "The slab's 3 methods with dispersion agree on the sign, and span 0.19 eV, or 54% of r²SCAN+rVV10's value. RPBE, without dispersion, has the opposite sign to r²SCAN+rVV10.", "zero_point_term_to_add_eV": {"r²SCAN+rVV10": 0.02}}, {"quantity": "reverse barrier", "definition": "The energy of the saddle less that of the path's end.", "eV": {"r²SCAN+rVV10": 1.17, "HSE06-D3(BJ)": 1.21, "rev-vdW-DF2": 1.04, "RPBE": 1.18}, "agreement": "The slab's 3 methods with dispersion span 0.17 eV, or 15% of r²SCAN+rVV10's value.", "zero_point_term_to_add_eV": {"r²SCAN+rVV10": -0.01}}, {"quantity": "largest rise", "definition": "Each method's own largest rise from one state to a later one, between the reactants and the products, among the states that it calculated. In r²SCAN+rVV10 it's from the adsorbed complex to the saddle.", "eV": {"r²SCAN+rVV10": 0.4, "HSE06-D3(BJ)": 0.46, "rev-vdW-DF2": 0.4, "RPBE": 0.7}, "agreement": "The slab's 3 methods with dispersion span 0.06 eV, or 15% of r²SCAN+rVV10's value.", "zero_point_term_to_add_eV": {"r²SCAN+rVV10": 0.0}}, {"quantity": "adsorption energy", "definition": "The energy of the adsorbed complex less that of the reactants apart. It's negative where the gas binds, before it reacts. Only places near the reacting sites were searched.", "eV": {"r²SCAN+rVV10": -0.74, "HSE06-D3(BJ)": -0.63, "rev-vdW-DF2": -0.56, "RPBE": 0.21}, "agreement": "The slab's 3 methods with dispersion agree on the sign, and span 0.18 eV, or 24% of r²SCAN+rVV10's value. RPBE, without dispersion, has the opposite sign to r²SCAN+rVV10.", "zero_point_term_to_add_eV": {"r²SCAN+rVV10": 0.02}}, {"quantity": "reaction energy", "definition": "The energy of the path's end less that of the reactants apart. It's negative where the step releases energy. The product is the minimum in which this path ends, and may not be the lowest.", "eV": {"r²SCAN+rVV10": -1.51, "HSE06-D3(BJ)": -1.39, "rev-vdW-DF2": -1.2, "RPBE": -0.48}, "agreement": "The slab's 3 methods with dispersion agree on the sign, and span 0.31 eV, or 21% of r²SCAN+rVV10's value. RPBE, without dispersion, has the same sign as r²SCAN+rVV10.", "zero_point_term_to_add_eV": {"r²SCAN+rVV10": 0.03}}, {"quantity": "reaction energy to the lowest product found", "definition": "The energy of the same bond's splitting, to the lowest product of a separate search over sites and conformers, which a learned potential proposed and DFT relaxed. No path to that product was calculated. This case's series take this value. In it P94 is bonded to O66, F96, F97 and Zn62; F95 is bonded to Ga81. The lowest product also has O66–Ga81 parted, which its energy includes.", "eV": {"r²SCAN+rVV10": -2.25, "HSE06-D3(BJ)": -2.26, "rev-vdW-DF2": -1.81, "RPBE": -1.29}, "agreement": "The slab's 3 methods with dispersion agree on the sign, and span 0.45 eV, or 20% of r²SCAN+rVV10's value. RPBE, without dispersion, has the same sign as r²SCAN+rVV10."}], "rate_constants": {"about": "log₁₀ of rates in s⁻¹ over one saddle at one site, by harmonic transition-state theory. Each takes its method's energies, and r²SCAN+rVV10's quantum vibrations of the atoms that the zero-point terms cover, with those under 50 cm⁻¹ raised to that. The spread is that of the methods with dispersion. It isn't the whole error, since tunnelling, other paths, anharmonic motion and the other atoms' entropy are left out. None is given where a barrier is too low for the theory, or from a molecule that the method binds by under 3kT. They haven't been checked against measurements, and aren't rates of growth or etching.", "tables": [{"of": "From the gas over the saddle. It's for a free site and an ideal gas at 1 Torr, and holds while adsorbed molecules mostly desorb again. None is given where they would mostly fill the site.", "rates": [{"celsius": 25, "log10_per_second": {"r²SCAN+rVV10": null, "HSE06-D3(BJ)": 2.6, "rev-vdW-DF2": 2.4, "RPBE": -12.2}}, {"celsius": 250, "log10_per_second": {"r²SCAN+rVV10": 3.3, "HSE06-D3(BJ)": 1.7, "rev-vdW-DF2": 1.6, "RPBE": -6.8}, "spread_in_decades": 1.7}, {"celsius": 600, "log10_per_second": {"r²SCAN+rVV10": 2.4, "HSE06-D3(BJ)": 1.4, "rev-vdW-DF2": 1.3, "RPBE": -3.6}, "spread_in_decades": 1.1}]}, {"of": "From the adsorbed complex over the saddle. The molecule can desorb instead, so this doesn't rank gases by how readily they react.", "rates": [{"celsius": 25, "log10_per_second": {"r²SCAN+rVV10": 4.6, "HSE06-D3(BJ)": 3.7, "rev-vdW-DF2": 4.7, "RPBE": null}, "spread_in_decades": 1.0}, {"celsius": 250, "log10_per_second": {"r²SCAN+rVV10": 7.5, "HSE06-D3(BJ)": 6.9, "rev-vdW-DF2": 7.5, "RPBE": null}, "spread_in_decades": 0.6}, {"celsius": 600, "log10_per_second": {"r²SCAN+rVV10": 9.0, "HSE06-D3(BJ)": 8.6, "rev-vdW-DF2": 9.0, "RPBE": null}, "spread_in_decades": 0.4}]}, {"of": "Backwards from the path's end over the saddle.", "rates": [{"celsius": 25, "log10_per_second": {"r²SCAN+rVV10": -7.7, "HSE06-D3(BJ)": -8.5, "rev-vdW-DF2": -5.6, "RPBE": -8.0}, "spread_in_decades": 2.9}, {"celsius": 250, "log10_per_second": {"r²SCAN+rVV10": 0.6, "HSE06-D3(BJ)": 0.2, "rev-vdW-DF2": 1.9, "RPBE": 0.5}, "spread_in_decades": 1.7}, {"celsius": 600, "log10_per_second": {"r²SCAN+rVV10": 5.1, "HSE06-D3(BJ)": 4.9, "rev-vdW-DF2": 5.9, "RPBE": 5.0}, "spread_in_decades": 1.0}]}]}, "states": {"about": "All of these are r²SCAN+rVV10's, unless a key names another method. An atom's number is its place in the cell, and a bonded neighbour is any atom within about 1.3 times the sum of the covalent radii, which at a saddle can be a mere contact. Energies count from the surface before the step, with any arriving gas far away. An imaginary wavenumber is from DFT's curvature along a direction that the optimiser's model gave, so its size is roughly a lower limit. A slab's gap and edges are those of the whole thin slab at its k-points, surface states and underside included, so they aren't the material's own. Where a molecule has no bound empty level, its LUMO is a state of its box. The dipole is the whole cell's, and is positive where its positive end is on top. Bader's charges are from VASP's smooth valence density, in basins that critic2 found, and in tests lay up to 0.23 e from those of our DFT code (about 6% of Si's, and 10% of H's). ", "in_order": [{"state": "the surface before the step", "is": "a minimum", "bonded_neighbours_Å": {"In63": "O76 1.98, O82 2.01, O68 2.08, O72 2.30", "O82": "Ga84 1.78, In63 2.01"}, "bader_charges_e": {"In63": 1.81, "O82": -1.15}, "gap_eV": {"r²SCAN+rVV10": 1.92, "HSE06-D3(BJ)": 2.99}, "band_edges_from_the_vacuum_eV": {"r²SCAN+rVV10": {"highest_filled": -7.24, "lowest_empty": -5.32}, "HSE06-D3(BJ)": {"highest_filled": -8.03, "lowest_empty": -5.04}}, "dipole_e_Å": -1.21}, {"state": "the arriving gas", "is": "a molecule of PF₃", "lengths_Å": {"F95–P94": 1.57}, "bonded_neighbours_Å": {"P94": "F95 1.57, F96 1.57, F97 1.57", "F95": "P94 1.57"}, "bader_charges_e": {"P94": 2.4, "F95": -0.8}, "homo_lumo_gap_eV": {"r²SCAN+rVV10": 7.1, "HSE06-D3(BJ)": 8.04}}, {"state": "the adsorbed complex", "is": "a minimum off the path, the lowest that was found with the gas whole, which may lie at another site", "energy_eV": -0.74, "lengths_Å": {"F95–P94": 1.6, "F95–Zn60": 2.61, "P94–O76": 2.88}, "bonded_neighbours_Å": {"Zn60": "O78 1.90, O61 1.92, O40 1.96", "O76": "Ga65 1.79, In63 1.99", "P94": "F97 1.58, F96 1.59, F95 1.60", "F95": "P94 1.60"}, "bader_charges_e": {"Zn60": 1.32, "O76": -1.19, "P94": 2.4, "F95": -0.83, "sum over the atoms from the gas": -0.05}, "gap_eV": {"r²SCAN+rVV10": 1.94, "HSE06-D3(BJ)": 3.01}, "dipole_e_Å": -1.06}, {"state": "the path's start", "is": "a minimum", "energy_eV": -0.56, "lengths_Å": {"F95–P94": 1.61, "In63–F95": 3.16, "O82–P94": 2.53}}, {"state": "the saddle", "is": "a saddle", "energy_eV": -0.35, "lengths_Å": {"F95–P94": 1.68, "In63–F95": 2.49, "O82–P94": 2.12}, "bonded_neighbours_Å": {"In63": "O76 1.98, O68 2.06, O82 2.07, O72 2.27, F95 2.49", "O82": "Ga84 1.83, In63 2.07, P94 2.12", "P94": "F97 1.60, F96 1.66, F95 1.68, O82 2.12", "F95": "P94 1.68, In63 2.49"}, "bader_charges_e": {"In63": 1.85, "O82": -1.19, "P94": 2.32, "F95": -0.82, "sum over the atoms from the gas": -0.12}, "gap_eV": {"r²SCAN+rVV10": 2.03, "HSE06-D3(BJ)": 3.1}, "dipole_e_Å": -1.15}, {"state": "the path's end", "is": "a minimum", "energy_eV": -1.51, "lengths_Å": {"F95–P94": 3.55, "In63–F95": 2.08, "O82–P94": 1.61}, "bonded_neighbours_Å": {"In63": "O76 1.98, O68 2.06, O82 2.20, O72 2.47, F95 2.08", "O82": "P94 1.61, Ga84 1.92, In63 2.20", "P94": "F96 1.59, F97 1.59, O82 1.61", "F95": "In63 2.08, Zn75 2.21"}, "bader_charges_e": {"In63": 1.93, "O82": -1.42, "P94": 2.37, "F95": -0.77, "sum over the atoms from the gas": -0.01}, "gap_eV": {"r²SCAN+rVV10": 1.78, "HSE06-D3(BJ)": 2.93}, "dipole_e_Å": -1.0, "other_bonds_since_the_reactants": "Ga51–O68 and Zn75–F95 formed"}]}, "structures": {"about": "Positions in Å of the reacting groups and the atoms that hold them, with the vacuum along +z. The minima and saddles are r²SCAN+rVV10's. The slab is periodic in its plane, so two bonded atoms may be printed a cell apart.", "the path's start": "In63 1.95 3.04 16.22; O68 1.41 1.50 14.95; O72 1.21 4.70 14.83; Zn75 1.56 -0.35 15.02; O76 3.89 3.34 16.46; O82 0.46 3.80 17.36; Ga84 -0.09 5.03 16.17; P94 -0.66 2.11 18.88; F95 -0.03 1.12 17.76; F96 -1.39 0.93 19.65; F97 -1.94 2.57 18.08", "the saddle": "In63 1.98 2.97 16.15; O68 1.53 1.50 14.78; O72 1.25 4.67 14.84; Zn75 1.57 -0.35 14.98; O76 3.90 3.34 16.46; O82 0.50 3.78 17.36; Ga84 -0.05 5.03 16.15; P94 -0.54 2.22 18.35; F95 0.50 1.37 17.35; F96 -1.43 0.83 18.33; F97 -1.79 2.96 17.68", "the path's end": "In63 2.05 2.63 16.20; O68 1.58 1.47 14.56; O72 1.26 4.45 14.74; Zn75 1.69 -0.31 15.20; O76 3.85 3.42 16.45; O82 0.55 3.80 17.30; Ga84 0.01 5.01 15.92; P94 -0.18 3.46 18.70; F95 1.57 0.82 17.10; F96 -1.52 2.80 18.18; F97 -0.80 4.91 18.94"}, "run_times": ["search for the step's paths with the learned potential PET-MAD and D3(BJ) (97 atoms): 2,565 s on 16 vCPUs (Intel Xeon).", "starts for a second search with the learned potential PET-MAD and D3(BJ) (97 atoms): 276 s on 8 vCPUs (Intel Xeon).", "searches for saddles and their ends with a learned potential, and not DFT (97 atoms): 51 s on one shared H100.", "r²SCAN+rVV10 relaxation in VASP, with the learned potential PET-MAD choosing the steps, 8 runs (93 to 97 atoms): 1,040 to 2,397 s each on 32 vCPUs (AMD EPYC, Intel Xeon).", "r²SCAN+rVV10 single point in VASP, after a rough start in RPBE, 11 runs (93 to 97 atoms): 536 to 3,081 s each on 32 vCPUs (AMD EPYC, Intel Xeon).", "r²SCAN+rVV10 relaxation of a molecule in VASP, with the learned potential PET-MAD choosing the steps (4 atoms): 199 s on 8 vCPUs (Intel Xeon).", "r²SCAN+rVV10 single point of a molecule in VASP, after a rough start in RPBE (4 atoms): 167 s on 8 vCPUs (AMD EPYC).", "r²SCAN+rVV10 search for saddles and their ends in VASP, with the learned potential PET-MAD choosing the steps (97 atoms): 24,840 s on 32 vCPUs (AMD EPYC).", "rev-vdW-DF2 single point in VASP, after a rough start in RPBE, 5 runs (93 to 97 atoms): 699 to 1,847 s each on 16 vCPUs (AMD EPYC, Intel Xeon).", "RPBE single point in VASP, after a rough start in RPBE, 5 runs (93 to 97 atoms): 434 to 1,016 s each on 16 vCPUs (AMD EPYC, Intel Xeon).", "HSE06-D3(BJ) single point in VASP, after a rough start in RPBE, 5 runs (93 to 97 atoms): 978 to 2,770 s each on 32 vCPUs (AMD EPYC, Intel Xeon).", "rev-vdW-DF2 single point of a molecule in VASP, after a rough start in RPBE (4 atoms): 34 s on 8 vCPUs (AMD EPYC).", "RPBE single point of a molecule in VASP, after a rough start in RPBE (4 atoms): 20 s on 8 vCPUs (AMD EPYC).", "HSE06-D3(BJ) single point of a molecule in VASP, after a rough start in RPBE (4 atoms): 28 s on 8 vCPUs (AMD EPYC).", "r²SCAN+rVV10 force constants by finite differences in VASP, 4 runs (93 to 97 atoms): 5,099 to 15,122 s each on 32 vCPUs (AMD EPYC, Intel Xeon).", "r²SCAN+rVV10 force constants by finite differences in VASP (4 atoms): 601 s on 8 vCPUs (AMD EPYC)."]}